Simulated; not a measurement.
{"formula": "V3NiAu", "space_group": "I4mm", "property": "orbital make-up of the electronic states", "method": {"name": "r²SCAN, with Löwdin's projections of the states", "program": "our DFT code", "known_error": "In our tests on 61 crystals, our DFT code and VASP agreed within 0.05 eV on a centre and 1 point on a share nine times in ten, but another choice of orbitals often changes a share by 10 to 60% of itself, and typically moves a centre by 0.1 eV, or by 0.3 for an early metal's d and 0.7 for a metal's p."}, "notes": ["Our DFT code projects the states on free atoms' orbitals, made orthogonal by Löwdin's method, and our own script averages over energy, so counts and shares are approximate.", "A shell's centre is the mean energy of the middle 80% of its filled states, over all its element's atoms, and its marks are the means around their 10% and 90% points. Its count includes its share of the bonds, so a formally empty shell has one too.", "Energies are from the Fermi level, and states are counted down to −12 eV, or −17 for V 3d. A shell may have gaps between its marks, so its centre is a mean and needn't be a level. Weight in a distant band can pull a mark far out, and the centre too.", "Densities of states are of both spins, and are converged to about 5%, except beside narrow peaks and in dips. Those at the Fermi level are averaged over about 0.1 eV, so beside a steep edge they take in its tail.", "The rest of the states lies in shells that aren't named, such as most elements' outer s, or in no orbital, as between the atoms. Most metals' empty p shells aren't projected on, so their neighbours' counts and shares take in part of that weight.", "These states are calculated without spin–orbit coupling, which would split Au 5d.", "The remaining notes are on the crystal's structure and ground state.", "r²SCAN can give a metal moments that are too large, or that the real one lacks, and can choose the wrong order."], "values": {"filled_shells": {"V 3d": {"electrons_per_atom": 4.0, "centre_eV": -1.79, "lower_mark_eV": -3.8, "upper_mark_eV": -0.4}, "Ni 3d": {"electrons_per_atom": 8.8, "centre_eV": -2.03, "lower_mark_eV": -3.6, "upper_mark_eV": -0.8}, "Au 5d": {"electrons_per_atom": 9.6, "centre_eV": -5.31, "lower_mark_eV": -6.4, "upper_mark_eV": -2.9}}, "states_at_the_fermi_level_per_eV_per_atom": 0.82, "mean_states_per_eV_per_atom_in_ranges_from_the_fermi_level": {"−1.5 to 0 eV": 1.17, "−0.3 to 0 eV": 0.83, "0 to 0.3 eV": 0.81, "0 to 1.5 eV": 1.01}, "shares_at_the_fermi_level_percent": {"V 3d": 67, "Ni 3d": 14, "Au 5d": 3, "the rest": 16}, "states_at_the_fermi_level_per_eV_per_atom_of_its_element": {"V 3d": 0.92, "Ni 3d": 0.57, "Au 5d": 0.11}}, "structure": {"cell": {"a": 3.04, "c": 14.673}, "sites": [["V", "2a", 0, 0, 0], ["V", "2a", 0, 0, 0.1947], ["V", "2a", 0, 0, 0.5945], ["Ni", "2a", 0, 0, 0.7769], ["Au", "2a", 0, 0, 0.3871]], "relaxed_in": "r²SCAN", "starting_structure": "a calculated one from the Open Quantum Materials Database"}, "ground_state": {"method": "r²SCAN", "program": "our DFT code", "energy_above_hull_meV_per_atom": 45, "magnetic_order": "antiferromagnetic"}, "notes_on_the_results": {"notes": ["Within 1.5 eV of the Fermi level the density of states, per eV and atom and averaged over about 0.1 eV, is highest (1.80) at the lower end of that range. Within 1.5 eV of the Fermi level it is lowest (0.69) at +0.65 eV."]}, "run_times": {"this_property": ["Our DFT code, r²SCAN single point with density of states (10 atoms, 648 k-points, 3,840-point k-mesh for the density of states, spin-polarised): 2.3 min on 16 vCPUs (AMD EPYC)."]}}